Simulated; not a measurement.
{"formula": "MgCr2B6", "space_group": "Immm", "property": "Bader charges", "method": {"name": "r²SCAN, with Bader's analysis of the density", "program": "our DFT code", "known_error": "In our tests on over 100 crystals, our DFT code's and VASP's mean charges of an element differed by 0.01 e in the median, and by about 0.3 e at most, in perchlorates, where our DFT code's match a calculation with all the electrons."}, "notes": ["A Bader charge is not an oxidation state: in a salt it's usually smaller, and in an alloy it also counts how the atoms share the space.", "Our own script averages the atoms' charges, and gives any maximum of the density on a bond between two like atoms of a non-metal or metalloid to those atoms.", "Electrons between the atoms, as in an electride, count as an atom's unless the density has a maximum there.", "The remaining notes are on the crystal's structure and ground state.", "r²SCAN puts the magnetic metals Cr, Fe and Co too low in energy beside many of their compounds, so one that has been made can seem unstable, most of all where that element is among its competing phases."], "caution": "The crystal's structure or ground state is in some doubt; see the notes after the results.", "structure": {"cell": {"a": 2.976, "b": 6.695, "c": 8.073}, "sites": [["Mg", "2a", 0, 0, 0], ["Cr", "4j", 0.5, 0, 0.3364], ["B", "4h", 0, 0.1344, 0.5], ["B", "8l", 0, 0.2377, 0.3052]], "relaxed_in": "r²SCAN", "starting_structure": "a calculated one, made by putting other elements into a structure from the Materials Project or the Crystallography Open Database and relaxing it with the learned potential PET-OMat"}, "values": {"mean_charges_e": {"Mg": 1.69, "Cr": 0.93, "B": -0.59}, "mean_basin_volumes_Å3": {"Mg": 5.9, "Cr": 9.0, "B": 9.4}}, "ground_state": {"method": "r²SCAN", "program": "our DFT code", "energy_above_hull_meV_per_atom": 71, "magnetic_order": "antiferromagnetic"}, "notes_on_the_results": {"notes": ["The remaining notes are on the crystal's structure and ground state.", "DFT often gives a metal weak moments that the real one lacks, so this one's may not be real."]}, "run_times": {"this_property": ["Our DFT code, r²SCAN single point with Bader charges (18 atoms, 504 k-points, spin-polarised): 60 s on 16 vCPUs (AMD EPYC)."]}}